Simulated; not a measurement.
{"property": "migration barrier of a dopant or an impurity", "host": "BN", "host_structure": "zinc-blende", "guest": "Be", "defect": "interstitial Be", "charge": 2, "unpaired_electrons": 0, "choice_of_charge": "Only this charge was tried. It needn't be the stable one at a given Fermi level.", "definition": "The highest point of the lowest path that was found on which the guest can travel without end in at least one direction, counted from the defect's lowest form (a form is a relaxed local minimum), at a fixed charge and spin. As for diffusion in equilibrium, the path needn't pass through that form, though a guest that starts there has to get out of it first. The guest may take a host atom's site while that atom stays beside it (within 3.3 Å for the lowest form, unless the path has a lower one, and about 4.7 Å on the way, or 0.3 Å more in the larger cell). It leaves out the energy to form the defect, and any trapping at others.", "method": "Plane-wave PAW DFT in our DFT code, on the host's r²SCAN lattice, with the supercell fixed and all atoms free. Forms were relaxed from many starts and joined by climbing-image elastic bands, in r²SCAN at 420 eV, in 128 sites with one mean-value k-point. The search then went on from its low forms and hops in 432 sites with the Γ point. In all it took 53 relaxations and 21 bands in r²SCAN. r²SCAN's barrier is from single points on the deciding structures, at 520 eV with one mean-value k-point. HSE06's adds to each of those the change from r²SCAN to HSE06 in the 128-site cell, where both relaxed the forms and the bands. HSE06 had no search of its own. The barrier has no spin polarisation. Single points at 420 eV, with the searches' k-points, then tested the lowest form and the highest saddle against r²SCAN's triplet and, if that lay under 2.5 eV above, against a start with opposite spins. Warnings about magnetism can come from those. A charged cell has a uniform background, and no correction, which would nearly cancel in a barrier. There is no zero-point, thermal, spin–orbit or added dispersion term.", "known_errors": "Against measured barriers of interstitials, r²SCAN missed 13 in covalent semiconductors, mostly silicon, by 0.11 eV on average (at worst 0.75 too low); 5 of H, Li and He in TiO₂, SnO₂ and In₂O₃ by 0.42 eV on average (at worst 1.15 too low); and 10 loosely measured ones, most in nitrides, by 0.43 eV on average (at worst 1.15 too low). HSE06 did about as well. None was of a halogen or in HfO₂, ZrO₂ or Al₂O₃, and a measured barrier can include trapping or be along a harder direction. The search can miss a lower form or path. A second one, with other random starts and twice the effort, moved 3 of 97 barriers by over 0.1 eV. VASP, on the same structures, came within 0.02 eV of 18 r²SCAN barriers of closed-shell defects in hosts with a gap, on average, and 0.11 at worst.", "migration_barrier_eV": {"r2SCAN": 1.92, "HSE06": 1.94}, "r2SCAN_barrier_is_for_travel": "in all three dimensions", "directions": {"about": "These are r²SCAN's as relaxed, and those by extent count from form A. Directions and planes are in the conventional cell, and stand for their equivalents, which together may span more dimensions than one path does. All but the lowest had a lighter search, and so are upper bounds.", "r2SCAN_barriers_by_extent_of_travel_eV": {"in all three dimensions": 1.92}}, "path": {"about": "Structures and energies here are r²SCAN's as relaxed, before the final single points, and energies count from form A. A letter stands for all of a form's copies by symmetry, and a hop may be taken either way. Up to five of the lowest forms are listed, with those on the path. Other atoms than those named may lie well off their sites.", "forms": {"A": {"r2SCAN_energy_eV": 0.0, "is": "Be between the sites. Nearest to the guest are 4 N at 1.58 Å and 6 B at 1.93 Å."}, "B": {"r2SCAN_energy_eV": 1.41, "is": "Be between the sites. Nearest to the guest are 4 B at 1.72 Å and 6 N at 1.80 to 1.81 Å."}}, "hops": [{"hop": 1, "between": ["A", "B"], "largest_moves": "Be by 1.6 Å", "r2SCAN_energies_along_it_eV": [0.0, 0.96, 1.92, 1.67, 1.41], "is_the_highest": true}], "a_sequence_of_hops_that_repeats": [1, 1], "at_the_highest_saddle": "Nearest to the guest are 3 N at 1.57 Å and 3 B at 1.70 Å."}, "r2SCAN_as_relaxed_by_sites_in_the_supercell_eV": {"128": 1.93, "432": 1.92, "128, for the larger cell's form and saddle": 1.93}, "structures": {"about": "The cells are the host's r²SCAN ones. The atoms are those within 4.5 Å of the guest, in Å from it, as r²SCAN relaxed them. The saddle needn't lie beside the lowest form.", "space_group": "F-43m (216)", "conventional_cell_ang": [[3.61, 0.0, 0.0], [0.0, 3.61, 0.0], [0.0, 0.0, 3.61]], "supercell_ang": [[0.0, 10.829, 10.829], [10.829, 0.0, 10.829], [10.829, 10.829, 0.0]], "lowest_form": ["Be 0.00 0.00 0.00", "N 0.91 0.91 0.91", "N -0.91 -0.91 0.91", "N -0.91 0.91 -0.91", "N 0.91 -0.91 -0.91", "B 0.00 0.00 -1.93", "B 0.00 0.00 1.93", "B 0.00 -1.93 0.00", "B 0.00 1.93 0.00", "B -1.93 0.00 0.00", "B 1.93 0.00 0.00", "N -0.91 -2.72 -0.91", "N 0.91 2.72 -0.91", "N 2.72 0.91 -0.91", "N -0.91 -0.91 -2.72", "N -2.72 0.91 0.91", "N -0.91 2.72 0.91", "N 0.91 -0.91 2.72", "N 2.72 -0.91 0.91", "N -2.72 -0.91 -0.91", "N -0.91 0.91 2.72", "N 0.91 0.91 -2.72", "N 0.91 -2.72 0.91", "B -1.81 -1.81 -1.81", "B 1.81 1.81 -1.81", "B -1.81 1.81 1.81", "B 1.81 -1.81 1.81", "B -1.84 -1.84 1.84", "B 1.84 1.84 1.84", "B 1.84 -1.84 -1.84", "B -1.84 1.84 -1.84", "N -2.71 -0.91 2.71", "N -0.91 -2.71 2.71", "N 2.71 2.71 0.91", "N -2.71 -2.71 0.91", "N 0.91 2.71 2.71", "N 2.71 0.91 2.71", "N -2.71 0.91 -2.71", "N 0.91 -2.71 -2.71", "N -0.91 2.71 -2.71", "N 2.71 -0.91 -2.71", "N -2.71 2.71 -0.91", "N 2.71 -2.71 -0.91", "B -1.82 -3.63 0.01", "B -3.63 -0.01 1.82", "B 3.63 1.82 0.01", "B -3.63 -1.82 0.01", "B 3.63 0.01 1.82", "B -1.82 0.01 -3.63", "B 0.01 -1.82 -3.63", "B -0.01 -1.82 3.63", "B -1.82 -0.01 3.63", "B -0.01 -3.63 1.82", "B 1.82 3.63 0.01", "B 0.01 -3.63 -1.82", "B 0.01 3.63 1.82", "B 0.01 1.82 3.63", "B -3.63 1.82 -0.01", "B -0.01 1.82 -3.63", "B 1.82 -0.01 -3.63", "B 1.82 0.01 3.63", "B -3.63 0.01 -1.82", "B 3.63 -0.01 -1.82", "B -1.82 3.63 -0.01", "B -0.01 3.63 -1.82", "B 1.82 -3.63 -0.01", "B 3.63 -1.82 -0.01"], "highest_saddle": ["Be 0.00 0.00 0.00", "N 0.37 -1.47 -0.37", "N 0.37 0.37 1.47", "N -1.47 0.37 -0.37", "B 1.48 -0.60 0.60", "B -0.60 -0.60 -1.48", "B -0.60 1.48 0.60", "B 1.28 1.28 -1.28", "N 2.19 0.35 -0.35", "N 0.35 0.35 -2.19", "N 0.35 2.19 -0.35", "N -1.44 -1.44 1.44", "B -0.56 -2.38 0.56", "B -0.56 -0.56 2.38", "B -2.38 -0.56 0.56", "B 1.30 -2.37 -1.30", "B 1.30 1.30 2.37", "B -2.38 1.30 -1.30", "N 2.22 -1.47 1.47", "N -1.47 2.22 1.47", "N -1.47 -1.47 -2.22", "N 2.18 -1.44 -2.18", "N 2.18 2.18 1.44", "N -1.45 2.18 -2.18", "B 1.29 -0.56 -3.10", "B 3.10 -0.56 -1.29", "B 3.10 1.29 0.56", "B 1.29 3.10 0.56", "B -0.56 1.29 -3.10", "B -0.56 3.10 -1.29", "N 0.37 -3.25 1.44", "N -1.44 -3.25 -0.37", "N -1.44 0.37 3.25", "N -3.25 -1.44 -0.37", "N 0.37 -1.44 3.25", "N -3.25 0.37 1.44", "B 1.27 -2.36 2.36", "B -2.36 1.27 2.36", "B -2.36 -2.36 -1.27", "N 2.16 2.16 -2.16", "N 2.18 -3.25 -0.37", "N 2.18 0.37 3.25", "N 0.37 -3.25 -2.18", "N 0.37 2.18 3.25", "N -3.25 2.18 -0.37", "N -3.25 0.37 -2.18", "B 3.11 -2.37 0.53", "B 3.11 -0.53 2.37", "B -0.53 -2.37 -3.11", "B -0.53 3.11 2.37", "B -2.37 -0.53 -3.11", "B -2.37 3.11 0.53", "B -2.35 -2.35 2.35", "N 3.98 -1.45 -0.37", "N 3.98 0.37 1.45", "N 0.37 -1.45 -3.98", "N 0.37 3.98 1.45", "N -1.45 3.98 -0.37", "N -1.45 0.37 -3.98", "B 1.27 -4.16 0.54", "B -0.54 -4.16 -1.27", "B 1.27 -0.54 4.16", "B -0.54 1.27 4.16", "B -4.16 -0.54 -1.27", "B -4.16 1.27 0.54"]}, "warnings_in_any_run_including_those_set_aside": {"cutoff_below_recommended": "The cutoff of 420 eV is below the recommended 500 eV.", "neb_end_point": "The last end point is roughly 0.006 eV above its minimum, with a residual force of 0.062 eV/Å, so the barrier from this end point is underestimated.", "lost_moment": "An atom or the cell lost its initial magnetic moment."}, "run_times": ["a first look at one charge, with several r²SCAN relaxations side by side, in our DFT code (129 atoms): 51 s on 16 vCPUs (AMD EPYC).", "a stretch of the search, which is many r²SCAN relaxations and elastic bands, in our DFT code, 2 runs (129 to 433 atoms): 589 to 1,359 s each on 16 vCPUs (AMD EPYC).", "r²SCAN single point, in our DFT code, 2 runs (129 atoms): 13 to 16 s each on 16 vCPUs (AMD EPYC).", "r²SCAN single point, at the higher cutoff and on the finer mesh, in our DFT code, 2 runs (433 atoms): 62 to 66 s each on 16 vCPUs (AMD EPYC).", "relaxations in r²SCAN and then in HSE06, in our DFT code (129 atoms): 51 s on 16 vCPUs (AMD EPYC).", "elastic bands in r²SCAN and then in HSE06, with their ends' relaxations, in our DFT code (129 atoms): 139 s on 16 vCPUs (AMD EPYC).", "HSE06 single point, in our DFT code (129 atoms): 29 s on 16 vCPUs (AMD EPYC).", "r²SCAN single points that test a closed shell against spin-polarised states, in our DFT code, 3 runs (129 to 433 atoms): 41 to 118 s each on 16 vCPUs (AMD EPYC)."]}